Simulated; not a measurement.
{"formula": "CoRh2Ir9", "space_group": "P4/mmm", "property": "band gap", "method": {"name": "HSE06, without phonons or spin–orbit coupling", "program": "dft", "known_error": "In our tests HSE06 closed several narrow gaps, of up to 0.3 eV, and an optical one of 0.75 eV. A zero can also be false where the real crystal has a lower symmetry."}, "notes": ["The remaining notes are on the crystal's structure and ground state.", "r²SCAN puts the magnetic metals Cr, Fe and Co too low in energy beside many of their compounds, so one that has been made can seem unstable, most of all where that element is among its competing phases.", "r²SCAN can give a metal moments that are too large, or that the real one lacks, and can choose the wrong order."], "structure": {"cell": {"a": 3.82, "c": 11.432}, "sites": [["Co", "1a", 0, 0, 0], ["Rh", "2g", 0, 0, 0.3317], ["Ir", "1c", 0.5, 0.5, 0], ["Ir", "2e", 0, 0.5, 0.5], ["Ir", "2h", 0.5, 0.5, 0.3327], ["Ir", "4i", 0, 0.5, 0.164]], "relaxed_in": "r²SCAN", "starting_structure": "a calculated one from the Alexandria database"}, "values": {"band_gap_eV": 0.0}, "ground_state": {"method": "r²SCAN", "program": "dft", "energy_above_hull_meV_per_atom": 25, "band_gap_eV": 0.0, "band_gap_with_spin_orbit_eV": 0.0, "magnetic_order": "antiferromagnetic"}, "run_times": {"this_property": ["HSE06 single point with band energies (24 atoms, 56 k-points, bands at 13 k-points, spin-polarised): 2.8 min on 32 vCPUs (Intel Xeon).", "HSE06 single point (24 atoms, 56 k-points, spin-polarised): 2.9 min on 16 vCPUs (AMD EPYC).", "Together these used 2.3 vCPU-hours."]}}